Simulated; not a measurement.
{"formula": "Pd7AgGa2", "space_group": "I4/mmm", "property": "orbital make-up of the electronic states", "method": {"name": "r²SCAN, with Löwdin's projections of the states", "program": "our DFT code", "known_error": "In our tests on 61 crystals, our DFT code and VASP agreed within 0.05 eV on a centre and 1 point on a share nine times in ten, but another choice of orbitals often changes a share by 10 to 60% of itself, and typically moves a centre by 0.1 eV, or by 0.3 for an early metal's d and 0.7 for a metal's p."}, "notes": ["Our DFT code projects the states on free atoms' orbitals, made orthogonal by Löwdin's method, and our own script averages over energy, so counts and shares are approximate.", "A shell's centre is the mean energy of the middle 80% of its filled states, over all its element's atoms, and its marks are the means around their 10% and 90% points. Its count includes its share of the bonds, so a formally empty shell has one too.", "Energies are from the Fermi level, and states are counted down to −12 eV, or −17 for Ga 4s and Ga 4p. A shell may have gaps between its marks, so its centre is a mean and needn't be a level. Weight in a distant band can pull a mark far out, and the centre too.", "Densities of states are of both spins, and are converged to about 5%, except beside narrow peaks and in dips. Those at the Fermi level are averaged over about 0.1 eV, so beside a steep edge they take in its tail.", "The rest of the states lies in shells that aren't named, such as most elements' outer s, or in no orbital, as between the atoms. Most metals' empty p shells aren't projected on, so their neighbours' counts and shares take in part of that weight."], "values": {"filled_shells": {"Pd 4d": {"electrons_per_atom": 9.4, "centre_eV": -2.42, "lower_mark_eV": -4.4, "upper_mark_eV": -0.8}, "Ag 4d": {"electrons_per_atom": 9.8, "centre_eV": -4.19, "lower_mark_eV": -5.0, "upper_mark_eV": -1.8}, "Ga 4s": {"electrons_per_atom": 1.2, "centre_eV": -6.89, "lower_mark_eV": -8.2, "upper_mark_eV": -1.6}, "Ga 4p": {"electrons_per_atom": 2.0, "centre_eV": -3.48, "lower_mark_eV": -5.1, "upper_mark_eV": -0.9}}, "states_at_the_fermi_level_per_eV_per_atom": 0.39, "mean_states_per_eV_per_atom_in_ranges_from_the_fermi_level": {"−1.5 to 0 eV": 1.35, "−0.3 to 0 eV": 0.73, "0 to 0.3 eV": 0.29, "0 to 1.5 eV": 0.26}, "shares_at_the_fermi_level_percent": {"Pd 4d": 64, "Ga 4p": 14, "Ga 4s": 4, "Ag 4d": 3, "the rest": 15}, "states_at_the_fermi_level_per_eV_per_atom_of_its_element": {"Pd 4d": 0.35, "Ag 4d": 0.12, "Ga 4s": 0.081, "Ga 4p": 0.28}}, "structure": {"cell": {"a": 4.068, "c": 19.34}, "sites": [["Pd", "2a", 0, 0, 0], ["Pd", "4d", 0, 0.5, 0.25], ["Pd", "8g", 0, 0.5, 0.1001], ["Ag", "2b", 0, 0, 0.5], ["Ga", "4e", 0, 0, 0.1738]], "relaxed_in": "r²SCAN", "starting_structure": "a calculated one from the Alexandria database"}, "ground_state": {"method": "r²SCAN", "program": "our DFT code", "energy_above_hull_meV_per_atom": 82, "magnetic_order": "none"}, "notes_on_the_results": {"notes": ["Within 1.5 eV of the Fermi level the density of states, per eV and atom and averaged over about 0.1 eV, is highest (2.12) at −1.00 eV. Within 1.5 eV of the Fermi level it is lowest (0.19) at +0.55 eV."]}, "run_times": {"this_property": ["Our DFT code, r²SCAN single point with density of states (10 atoms, 9×9×9 k-mesh, 17×17×17 k-mesh for the density of states): 35 s on 16 vCPUs (Intel Xeon)."]}}